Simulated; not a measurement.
{"formula": "LiCeMg2Ge2", "space_group": "P-3m1", "property": "relaxed structure and formation energy", "method": {"name": "r²SCAN", "program": "dft", "known_error": "On alloys and other crystals with few anions or none in our tests, it missed measured formation enthalpies by 0.05 eV per atom and volumes by 1.5% on average. Its competing phases and elements may have used any of our builds. Put on one zero, their energies agreed within 0.13 meV per atom in nine of ten, but about one magnetic run in fifty ended in another state."}, "notes": ["A learned potential took the relaxation's first steps, and DFT finished it. No distortion of lower symmetry was looked for, except any that an order of spins or orbitals brings, so the crystal may be unstable against one.", "The hull is built from a list of measured and predicted phases of these elements, in the same method. Most of those were relaxed by a learned potential and then loosely by DFT, which in a few left the potential's cell as it was.", "The formation energy is relative to bcc Li, fcc Ce, hcp Mg and diamond Ge.", "Our list of phases has no other structure of this formula, so none was compared.", "r²SCAN leaves the 4f electron of trivalent Ce at the Fermi level, which can make an insulator a metal. A partly filled 4f shell has several states in r²SCAN, and a calculation can end in one that is up to 0.1 eV per atom above the lowest.", "r²SCAN can give a metal moments that are too large, or that the real one lacks, and can choose the wrong order.", "The moment on Ce is the spin alone, without the orbital moment, which opposes the spin and is usually larger."], "caution": "Some of these results are doubtful; see the notes after them.", "structure": {"cell": {"a": 4.51, "c": 7.191}, "sites": [["Li", "1a", 0, 0, 0], ["Ce", "1b", 0, 0, 0.5], ["Mg", "2d", "1/3", "2/3", 0.1501], ["Ge", "2d", "1/3", "2/3", 0.7493]], "relaxed_in": "r²SCAN", "before_relaxation": {"source": "a calculated one from the Alexandria database", "space_group": "P-3m1", "cell": {"a": 4.514, "c": 7.062}, "sites": [["Li", "1a", 0, 0, 0], ["Ce", "1b", 0, 0, 0.5], ["Mg", "2d", "1/3", "2/3", 0.1565], ["Ge", "2d", "1/3", "2/3", 0.7426]]}}, "values": {"formation_energy_eV_per_atom": -0.61, "energy_above_hull_meV_per_atom": 0, "cohesive_energy_eV_per_atom": 3.4, "band_gap_eV": 0.0, "states_at_fermi_level_per_eV_per_atom": 0.05, "unenhanced_sommerfeld_coefficient_mJ_per_K2_per_mol_of_atoms": 0.12, "density_g_per_cm3": 4.47, "volume_Å3_per_atom": 21.12, "magnetic_order": "antiferromagnetic", "kind_of_order_is_decided_in_this_method": false, "net_moment_μB_per_formula_unit": 0.0, "dimensions_of_bonding": 3, "is_polar": false, "nearest_neighbours_Å": {"Mg–Ge": 2.7, "Li–Mg": 2.82, "Ce–Ge": 3.16}, "neighbours": {"Li": "6 Mg at 2.82 Å, 6 Ge at 3.17 Å and 2 Ce at 3.60 Å", "Ce": "6 Ge at 3.16 Å, 2 Li at 3.60 Å and 6 Mg at 3.62 Å", "Mg": "4 Ge (3 at 2.70 and 1 at 2.88 Å), 3 Li at 2.82 Å, 3 Mg at 3.38 Å and 3 Ce at 3.62 Å", "Ge": "4 Mg (3 at 2.70 and 1 at 2.88 Å), 3 Ce at 3.16 Å and 3 Li at 3.17 Å"}, "lowest_mixture_of_other_formulas": [{"formula": "Ce4Mg7Ge6", "space_group": "C2/m", "share_of_atoms": 0.354, "formation_energy_eV_per_atom": -0.627, "structure_is_from": "the Materials Project"}, {"formula": "Li2MgGe", "space_group": "P6_3mc", "share_of_atoms": 0.333, "formation_energy_eV_per_atom": -0.395, "structure_is_from": "our own calculations"}, {"formula": "Ce4Mg5Ge6", "space_group": "Cmc2_1", "share_of_atoms": 0.312, "formation_energy_eV_per_atom": -0.695, "structure_is_by_analogy": true}], "energy_above_that_mixture_meV_per_atom": -39}, "notes_on_the_results": {"notes": ["The states at the Fermi level are averaged over about 0.1 eV. Its bands overlap so little that this average may be what gives it most of them, so they and the Sommerfeld coefficient are only rough.", "The relaxed crystal is itself among the listed phases, one from Alexandria.", "The magnetic order is undecided, since the lowest states are too close to rank with confidence.", "It has no gap, as the valence and conduction bands overlap, by at least 0.03 eV."]}, "run_times": {"relaxation_and_ground_state": ["The learned potential PET-MAD, first guess at the structure, which DFT may not use (6 atoms): 11 s on 4 vCPUs (AMD EPYC).", "r²SCAN single point, 2 runs (6 atoms): 5 s (450 k-points, light settings) and 9 s (100 k-points, spin-polarised) on 4 vCPUs.", "r²SCAN relaxation (6 atoms, 450 k-points, spin-polarised, 6 steps): 24 s on 16 vCPUs (AMD EPYC).", "r²SCAN single point, 4 runs (6 atoms, spin-polarised): from 16 s (450 k-points, light settings) to 81 s (847 k-points) on 4 vCPUs, summing to 3.2 min.", "r²SCAN single point, 4 runs (12 atoms, spin-polarised): from 8 s (225 k-points, light settings) to 4.2 min (486 k-points) on 16 vCPUs, summing to 5.3 min.", "r²SCAN single point with band energies, 3 runs (12 atoms, 486 k-points, spin-polarised): from 2.4 min (bands at 36 k-points) to 3.4 min (bands at 15 k-points) on 16 vCPUs (Intel Xeon), summing to 8.9 min.", "Together these used 4.1 vCPU-hours."]}}